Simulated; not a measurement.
{"material": "amorphous Si₇₀Ge₁₆Al₁₄ oxide", "family": "silicate glasses and oxynitrides", "design": {"base": "Si", "second": "Ge", "second_percent": 16, "third": "Al", "third_percent": 14, "fourth": null, "fourth_percent": 0, "nitrogen": 0}, "nominal_atomic_percent": {"Al": 4.78, "Ge": 5.46, "O": 65.87, "Si": 23.89}, "method": "One cell of this glass, which learned potentials quenched from the melt and DFT then relaxed. One cell's values scatter about the glass's. Springs kept the hot anions from pairing. So fast a quench leaves more disorder than a real glass has, and the composition may really crystallise or unmix. VASP then calculated the cells in r²SCAN+rVV10 at one k-point, without spin. A cell counts as relaxed if no force is over 0.15 eV/Å. A learned potential proposes how the ions follow a strain or a field, and directions in which it slides are pinned. That can leave one cell's modulus a fifth too high. The moduli are Voigt's averages, an upper bound. Neighbours are counted within 1.32 times the cation's usual distance to its three nearest anions, and their means are over the cations. The mean bond length averages each kind of bond's median. The formation energy is from the elements' crystals and molecules, whose runs had their own cutoff and k-meshes, with no correction. The electrons' responses are plain r²SCAN's. The spectrum is of independent electrons on a finer mesh, with the empty bands raised by HSE06's shift. Tauc's line is fitted where α is 30,000 to 100,000 per cm, and no gap is given where it ends well below the cells' lowest transitions. The index is at 633 nm, from ε∞ in a finite field, with that spectrum's dispersion.", "check_against_measurements": {"summary": "Against measurements on dense films and bulk glasses of oxides and oxynitrides, this method's mean error, and its root-mean-square error in a change, were: density 1% low and 5% (45 cases); Young's modulus 18% low and 21% (29 cases); index 1% high and 3% (34 cases); dielectric constant κ 3% low and 37% (76 cases); Tauc gap 13% low and 23% (31 cases, and 1 with no value). Over amorphous materials of all sorts, they were 1% high and 2% for 50 bond lengths, and 1% high and 13% for 53 coordination numbers. No formation energy or thermal conductivity was compared.", "properties": {"density": {"bar": "met", "least_change_taken_as_resolved": "12%"}, "Young's modulus": {"bar": "missed, with an error in a change of 21% (23% among films), against a bar of 11% and 64% for predicting no change", "least_change_taken_as_resolved": "26%"}, "refractive index": {"bar": "missed, with an error in a change of 4.1% among films, against a bar of 3.5% and 19% for predicting no change", "least_change_taken_as_resolved": "7%"}, "dielectric constant κ": {"bar": "missed, with an error in a change of 37% (45% among films), against a bar of 15% and 90% for predicting no change", "least_change_taken_as_resolved": "57%"}, "Tauc gap": {"bar": "missed, with an error in a change of 23%, against a bar of 9% and 39% for predicting no change", "least_change_taken_as_resolved": "26%"}, "mean bond length": {"bar": "missed, with an error in a change of 2.7% among films, against a bar of 2% and 22% for predicting no change", "least_change_taken_as_resolved": "4%"}, "mean coordination number": {"bar": "missed, with an error in a change of 13% (15% among films), against a bar of 10% and 69% for predicting no change", "least_change_taken_as_resolved": "17%"}}}, "atoms_in_the_cell": {"Al": 4, "Ge": 6, "O": 66, "Si": 24}, "density_g_per_cm3": 2.595, "youngs_modulus_gpa": 63.158, "mean_coordination": 3.971, "mean_bond_length_angstrom": 1.653, "formation_energy_ev_per_atom": -2.747, "static_dielectric_constant": 4.601, "refractive_index": 1.516, "tauc_gap_ev": 6.599, "bulk_modulus_gpa": 40.141, "shear_modulus_gpa": 25.513, "electronic_dielectric_constant": 2.27, "hse06_gap_between_levels_at_gamma_ev": 6.008, "failures": [], "structure_from_the_learned_potential": {"cubic_cell_side_angstrom": 11.378, "positions_angstrom": {"Al": [[1.651, 6.007, 2.276], [11.214, 8.735, 2.813], [0.879, 2.151, 8.495], [1.857, 5.52, 8.397]], "Ge": [[2.075, 10.598, 8.63], [8.033, 0.444, 10.469], [6.245, 5.603, 0.198], [3.084, 3.464, 6.654], [6.403, 9.895, 6.071], [7.036, 2.914, 5.521]], "O": [[7.895, 10.803, 6.236], [8.769, 11.374, 2.651], [11.15, 0.713, 2.026], [5.67, 4.031, 5.405], [10.933, 8.055, 6.292], [7.658, 2.143, 1.801], [2.821, 0.132, 5.371], [4.518, 10.792, 0.503], [4.636, 6.622, 5.242], [2.766, 1.148, 1.087], [10.742, 0.694, 4.706], [6.47, 8.671, 7.326], [5.194, 2.429, 0.831], [3.951, 1.997, 6.873], [2.847, 5.711, 1.102], [3.159, 8.962, 4.965], [3.474, 10.698, 2.922], [6.455, 6.035, 7.044], [0.752, 1.638, 6.839], [2.676, 5.738, 9.843], [10.962, 3.054, 9.249], [8.381, 7.189, 8.466], [9.982, 8.287, 3.918], [2.525, 9.331, 9.748], [5.623, 6.39, 1.586], [9.843, 7.139, 10.734], [3.614, 11.012, 7.931], [10.109, 4.728, 7.353], [7.224, 6.73, 10.713], [2.033, 9.939, 0.857], [1.867, 3.729, 7.951], [11.279, 8.238, 8.873], [10.471, 9.647, 1.553], [4.076, 7.78, 2.979], [4.889, 5.02, 10.715], [3.988, 4.912, 7.121], [8.295, 4.106, 5.477], [7.264, 2.006, 10.591], [1.408, 0.682, 9.284], [1.296, 9.7, 7.323], [5.829, 8.951, 4.693], [1.653, 6.915, 7.402], [7.058, 1.944, 6.987], [0.147, 5.664, 9.357], [2.554, 3.741, 5.053], [8.138, 0.167, 8.76], [1.062, 10.43, 3.711], [10.193, 5.851, 5.003], [9.014, 4.934, 9.707], [5.973, 8.911, 1.513], [7.198, 1.665, 4.288], [1.084, 7.638, 11.151], [2.932, 3.434, 11.295], [6.239, 0.016, 2.378], [1.44, 1.839, 3.621], [3.409, 3.167, 2.584], [10.728, 3.223, 5.311], [9.518, 0.28, 11.375], [7.036, 10.615, 11.234], [7.222, 4.256, 0.598], [1.196, 4.53, 3.024], [5.326, 11.256, 6.059], [8.36, 7.521, 5.879], [1.011, 7.518, 2.627], [3.747, 8.035, 0.348], [9.556, 1.375, 6.894]], "Si": [[7.419, 7.349, 7.179], [2.106, 3.319, 3.553], [3.163, 10.996, 1.349], [4.465, 8.065, 4.517], [6.774, 2.712, 0.591], [8.584, 6.502, 9.911], [11.319, 7.215, 10.09], [7.478, 0.949, 2.859], [9.921, 11.145, 1.497], [10.355, 4.485, 8.925], [0.405, 0.624, 3.489], [2.649, 10.344, 4.271], [0.669, 8.2, 7.428], [2.35, 8.703, 11.211], [3.592, 2.54, 1.097], [4.819, 7.786, 1.553], [8.128, 0.715, 7.23], [9.836, 4.483, 5.767], [3.896, 0.402, 6.56], [3.303, 5.023, 11.103], [5.234, 5.428, 6.172], [9.871, 7.441, 5.25], [5.992, 10.453, 1.071], [10.816, 1.721, 5.948]]}}, "structure_relaxed_by_dft": {"cubic_cell_side_angstrom": 11.331, "positions_angstrom": {"Al": [[1.662, 5.997, 2.289], [11.213, 8.744, 2.812], [0.869, 2.149, 8.487], [1.831, 5.508, 8.362]], "Ge": [[2.063, 10.551, 8.606], [8.005, 0.428, 10.407], [6.218, 5.572, 0.193], [3.061, 3.449, 6.644], [6.381, 9.854, 6.016], [7.007, 2.9, 5.501]], "O": [[7.881, 10.756, 6.171], [8.748, 11.303, 2.626], [11.113, 0.725, 2.005], [5.634, 4.011, 5.392], [10.846, 8.042, 6.28], [7.646, 2.108, 1.766], [2.787, 0.127, 5.364], [4.505, 10.73, 0.497], [4.606, 6.585, 5.234], [2.754, 1.14, 1.092], [10.704, 0.683, 4.694], [6.427, 8.646, 7.289], [5.177, 2.418, 0.819], [3.947, 1.994, 6.848], [2.842, 5.69, 1.108], [3.129, 8.91, 4.963], [3.468, 10.648, 2.926], [6.432, 6.007, 7.038], [0.776, 1.632, 6.824], [2.651, 5.738, 9.804], [10.89, 3.039, 9.215], [8.369, 7.19, 8.414], [9.952, 8.287, 3.881], [2.51, 9.273, 9.709], [5.599, 6.331, 1.601], [9.778, 7.127, 10.703], [3.608, 10.967, 7.917], [10.076, 4.728, 7.313], [7.154, 6.72, 10.638], [2.022, 9.886, 0.869], [1.841, 3.72, 7.939], [11.242, 8.224, 8.854], [10.461, 9.602, 1.518], [4.03, 7.723, 2.968], [4.863, 4.983, 10.66], [3.963, 4.897, 7.124], [8.264, 4.092, 5.446], [7.226, 1.986, 10.514], [1.39, 0.676, 9.274], [1.287, 9.673, 7.281], [5.797, 8.907, 4.644], [1.627, 6.887, 7.351], [7.027, 1.931, 6.968], [0.13, 5.648, 9.327], [2.547, 3.75, 5.042], [8.106, 0.124, 8.703], [1.046, 10.366, 3.681], [10.157, 5.844, 4.962], [8.942, 4.923, 9.657], [5.958, 8.85, 1.53], [7.186, 1.657, 4.267], [1.071, 7.594, 11.132], [2.897, 3.417, 11.242], [6.211, 0.006, 2.381], [1.451, 1.826, 3.619], [3.414, 3.159, 2.584], [10.708, 3.217, 5.281], [9.498, 0.285, 11.303], [7.028, 10.555, 11.202], [7.21, 4.236, 0.588], [1.188, 4.516, 3.009], [5.3, 11.21, 6.015], [8.298, 7.498, 5.818], [1.049, 7.515, 2.641], [3.746, 7.988, 0.339], [9.526, 1.387, 6.872]], "Si": [[7.386, 7.331, 7.14], [2.104, 3.311, 3.546], [3.155, 10.944, 1.351], [4.433, 8.018, 4.501], [6.756, 2.692, 0.568], [8.529, 6.496, 9.86], [11.256, 7.194, 10.067], [7.462, 0.932, 2.843], [9.899, 11.093, 1.468], [10.289, 4.473, 8.888], [0.405, 0.625, 3.47], [2.63, 10.291, 4.264], [0.649, 8.178, 7.393], [2.339, 8.65, 11.176], [3.58, 2.533, 1.091], [4.799, 7.729, 1.556], [8.104, 0.702, 7.185], [9.806, 4.477, 5.729], [3.878, 0.4, 6.54], [3.279, 5.004, 11.051], [5.208, 5.403, 6.171], [9.817, 7.431, 5.205], [5.975, 10.389, 1.077], [10.792, 1.718, 5.929]]}}, "run_times": ["melt and quench on the learned potential PET-MAD-S 1.6 (with VASP's single points, to correct its pressure), 5 runs (97 to 102 atoms): 5,063 to 6,863 s each on 4 vCPUs (AMD EPYC, Intel Xeon).", "r²SCAN+rVV10 relaxation in VASP, 6 runs (97 to 102 atoms): 349 to 4,065 s each on 16 vCPUs (AMD EPYC, Intel Xeon).", "r²SCAN response to a field in VASP, 4 runs (100 to 102 atoms): 1,406 to 2,825 s each on 16 vCPUs (AMD EPYC).", "r²SCAN response to a field in VASP (again, by damped steps, as the Born charges had missed their sum rule), 3 runs (100 to 102 atoms): 1,968 to 4,938 s each on 16 vCPUs (AMD EPYC).", "r²SCAN+rVV10 force constants in VASP, 4 runs (100 to 102 atoms): 821 to 1,468 s each on 16 vCPUs (AMD EPYC, Intel Xeon).", "r²SCAN+rVV10 elastic constants in VASP, 6 runs (97 to 102 atoms): 1,669 to 3,963 s each on 16 vCPUs (AMD EPYC, Intel Xeon).", "HSE06 levels in VASP, 4 runs (100 to 102 atoms): 147 to 280 s each on 16 vCPUs (AMD EPYC, Intel Xeon).", "r²SCAN optical spectrum in VASP, 4 runs (100 to 102 atoms): 451 to 930 s each on 16 vCPUs (AMD EPYC, Intel Xeon).", "melt and quench on the learned potential PET-MAD-S 1.6 (102 atoms): 5,302 s on 4 vCPUs (AMD EPYC)."]}